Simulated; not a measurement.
{"formula": "Ba3Sr9Al4O16F4", "space_group": "P422", "property": "second-order optical susceptibility", "method": {"name": "the symmetry of the structure as r²SCAN relaxed it, within 0.03 Å", "program": "dft", "known_error": "It is exact for that structure, but the relaxation can lose a weak distortion, and can't find one that the starting structure's symmetry forbids."}, "notes": ["It is zero at low frequency, since the point group allows only d₁₄ = −d₂₅, which Kleinman's symmetry forbids there. At higher frequencies d₁₄ needn't be zero.", "The remaining notes are on the crystal's structure and ground state.", "The gap in r²SCAN is typically 20 to 30% too narrow, by our tests."], "values": {"powder_d_pm_per_V": 0.0, "largest_d_with_pump_and_harmonic_polarised_alike_pm_per_V": 0.0}, "structure": {"cell": {"a": 6.868, "c": 11.187}, "sites": [["Ba", "1a", 0, 0, 0], ["Ba", "1b", 0, 0, 0.5], ["Ba", "1c", 0.5, 0.5, 0], ["Sr", "1d", 0.5, 0.5, 0.5], ["Sr", "8p", 0.1694, 0.3322, 0.2512], ["Al", "2e", 0.5, 0, 0], ["Al", "2f", 0.5, 0, 0.5], ["O", "8p", 0.1396, 0.3616, 0.8963], ["O", "8p", 0.1429, 0.3633, 0.6024], ["F", "2g", 0, 0, 0.2515], ["F", "2h", 0.5, 0.5, 0.2567]], "relaxed_in": "r²SCAN", "starting_structure": "a calculated one from the Materials Project"}, "ground_state": {"method": "r²SCAN", "program": "dft", "energy_above_hull_meV_per_atom": 0, "magnetic_order": "none"}}